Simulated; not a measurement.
{"material": "amorphous Sn₇₁Zn₂₂Ga₇ oxide", "family": "amorphous oxide semiconductors", "design": {"base": "Sn", "second": "Zn", "second_percent": 22, "third": "Ga", "third_percent": 7, "fourth": null, "fourth_percent": 0}, "nominal_atomic_percent": {"Ga": 2.55, "O": 63.57, "Sn": 25.87, "Zn": 8.01}, "method": "One cell of this glass, which learned potentials quenched from the melt and DFT then relaxed. One cell's values scatter about the glass's. Springs kept the hot anions from pairing. So fast a quench leaves more disorder than a real glass has, and the composition may really crystallise or unmix. VASP then calculated the cells in r²SCAN+rVV10 at one k-point, without spin. A cell counts as relaxed if no force is over 0.15 eV/Å. A learned potential proposes how the ions follow a strain or a field, and directions in which it slides are pinned. That can leave one cell's modulus a fifth too high. The moduli are Voigt's averages, an upper bound. Neighbours are counted within 1.32 times the cation's usual distance to its three nearest anions, and their means are over the cations. The mean bond length averages each kind of bond's median. The formation energy is from the elements' crystals and molecules, whose runs had their own cutoff and k-meshes, with no correction. The electrons' responses are plain r²SCAN's. ε∞ is from our DFT code, by perturbation theory on a 3×3×3 mesh, with the cells as VASP had relaxed them. The ions' part of κ is VASP's, with Born charges from a finite field at one k-point. The spectrum is VASP's, of independent electrons on a 3×3×3 mesh, with the empty bands raised by HSE06's shift. Tauc's line is fitted where α is 30,000 to 200,000 per cm, and no gap is given where it ends well below the cells' lowest transitions. The index is at 633 nm, from our DFT code's ε∞, with that spectrum's dispersion.", "check_against_measurements": {"summary": "Against measurements on dense films and bulk glasses of oxides and oxynitrides, this method's mean error, and its root-mean-square error in a change, were: density 1% low and 5% (45 cases); Young's modulus 18% low and 21% (29 cases); index 1% high and 3% (34 cases); dielectric constant κ 3% low and 37% (76 cases); Tauc gap 13% low and 23% (31 cases, and 1 with no value). Over amorphous materials of all sorts, they were 1% high and 2% for 50 bond lengths, and 1% high and 13% for 53 coordination numbers. No formation energy or thermal conductivity was compared. Those cases had ε∞ from VASP's finite field at one k-point, so the index and κ with our DFT code's ε∞ haven't been compared with measurements.", "properties": {"density": {"bar": "met", "least_change_taken_as_resolved": "12%"}, "Young's modulus": {"bar": "missed, with an error in a change of 21% (23% among films), against a bar of 11% and 64% for predicting no change", "least_change_taken_as_resolved": "26%"}, "refractive index": {"bar": "missed, with an error in a change of 4.1% among films, against a bar of 3.5% and 19% for predicting no change", "least_change_taken_as_resolved": "7%"}, "dielectric constant κ": {"bar": "missed, with an error in a change of 37% (45% among films), against a bar of 15% and 90% for predicting no change", "least_change_taken_as_resolved": "57%"}, "mean bond length": {"bar": "missed, with an error in a change of 2.7% among films, against a bar of 2% and 22% for predicting no change", "least_change_taken_as_resolved": "4%"}, "mean coordination number": {"bar": "missed, with an error in a change of 13% (15% among films), against a bar of 10% and 69% for predicting no change", "least_change_taken_as_resolved": "17%"}}}, "atoms_in_the_cell": {"Ga": 2, "O": 63, "Sn": 26, "Zn": 8}, "density_g_per_cm3": 6.29, "youngs_modulus_gpa": 127.763, "mean_coordination": 5.444, "mean_bond_length_angstrom": 2.044, "formation_energy_ev_per_atom": -1.752, "static_dielectric_constant": 13.241, "refractive_index": 2.083, "bulk_modulus_gpa": 112.35, "shear_modulus_gpa": 48.747, "electronic_dielectric_constant": 4.143, "hse06_gap_between_levels_at_gamma_ev": 2.513, "failures": [], "structure_from_the_learned_potential": {"cubic_cell_side_angstrom": 10.812, "positions_angstrom": {"Ga": [[2.114, 1.415, 6.232], [10.221, 9.731, 10.428]], "O": [[8.85, 3.698, 5.006], [3.293, 1.892, 7.674], [1.209, 10.684, 6.755], [6.547, 4.835, 8.233], [10.052, 7.923, 10.063], [0.9, 5.45, 5.241], [9.019, 4.854, 1.663], [3.634, 9.297, 3.592], [4.9, 1.171, 3.48], [0.412, 9.872, 1.228], [0.37, 9.729, 4.227], [6.523, 4.923, 0.343], [8.139, 8.144, 1.35], [9.815, 1.21, 4.634], [4.045, 6.533, 4.292], [2.696, 8.079, 6.291], [9.486, 7.081, 3.308], [6.871, 0.369, 5.33], [2.074, 7.441, 9.144], [1.039, 10.011, 9.531], [6.285, 0.122, 8.219], [7.569, 2.237, 2.659], [6.466, 9.154, 3.224], [3.515, 0.856, 10.266], [10.11, 1.842, 1.609], [0.362, 5.865, 0.707], [7.113, 2.319, 10.743], [8.6, 3.373, 7.866], [9.083, 5.999, 6.572], [8.645, 9.063, 5.359], [4.874, 6.946, 8.152], [5.625, 8.964, 6.044], [4.055, 2.784, 1.461], [3.533, 9.52, 8.564], [9.008, 0.127, 7.3], [3.234, 3.803, 4.174], [1.686, 1.583, 4.415], [4.545, 3.41, 9.875], [8.944, 10.514, 2.607], [9.632, 3.519, 10.212], [0.688, 3.867, 2.992], [1.72, 7.354, 3.202], [3.965, 5.108, 6.432], [6.329, 5.982, 5.591], [1.697, 3.796, 0.156], [6.338, 3.251, 5.497], [0.823, 2.969, 6.577], [0.867, 1.936, 9.171], [8.794, 10.753, 10.396], [3.788, 0.217, 5.862], [10.732, 8.367, 7.134], [3.115, 5.61, 1.939], [0.103, 5.412, 8.541], [8.398, 6.029, 9.721], [1.978, 0.883, 1.961], [7.892, 8.143, 7.974], [3.315, 8.825, 0.681], [6.283, 0.07, 1.012], [3.726, 5.928, 10.347], [2.463, 4.421, 8.501], [5.902, 8.429, 10.037], [5.671, 4.615, 2.799], [5.286, 7.254, 1.566]], "Sn": [[10.688, 3.746, 1.141], [8.16, 1.001, 1.107], [7.662, 3.973, 9.738], [5.177, 10.301, 4.458], [10.537, 3.298, 8.35], [9.6, 7.051, 8.225], [6.28, 8.914, 1.123], [4.004, 7.873, 9.766], [9.3, 6.634, 0.735], [7.392, 9.814, 6.955], [10.211, 10.305, 5.916], [7.802, 1.982, 4.603], [4.627, 4.661, 0.944], [4.455, 0.263, 7.729], [0.102, 0.396, 2.842], [8.443, 8.737, 3.395], [2.698, 2.619, 9.547], [1.648, 5.635, 9.952], [2.174, 10.444, 0.353], [1.937, 5.358, 3.54], [3.202, 2.038, 3.114], [4.573, 7.187, 6.178], [1.688, 8.99, 7.849], [3.611, 7.594, 2.497], [7.631, 4.605, 6.46], [5.035, 4.656, 4.664]], "Zn": [[4.541, 4.815, 8.376], [5.246, 1.64, 0.298], [10.004, 6.333, 4.933], [1.986, 8.74, 4.608], [7.345, 4.119, 2.11], [2.016, 4.718, 6.636], [10.774, 3.109, 4.769], [6.724, 6.95, 8.967]]}}, "structure_relaxed_by_dft": {"cubic_cell_side_angstrom": 10.789, "positions_angstrom": {"Ga": [[2.12, 1.411, 6.196], [10.2, 9.704, 10.411]], "O": [[8.818, 3.714, 4.968], [3.296, 1.942, 7.643], [1.204, 10.664, 6.738], [6.548, 4.833, 8.218], [10.056, 7.893, 10.055], [0.892, 5.447, 5.233], [9.002, 4.834, 1.659], [3.613, 9.278, 3.59], [4.888, 1.173, 3.49], [0.424, 9.84, 1.237], [0.355, 9.696, 4.214], [6.514, 4.929, 0.346], [8.112, 8.151, 1.329], [9.786, 1.211, 4.647], [4.018, 6.509, 4.279], [2.69, 8.049, 6.277], [9.458, 7.066, 3.253], [6.856, 0.358, 5.324], [2.061, 7.432, 9.13], [1.038, 9.999, 9.497], [6.27, 0.125, 8.213], [7.551, 2.226, 2.658], [6.441, 9.146, 3.22], [3.528, 0.84, 10.192], [10.097, 1.834, 1.611], [0.374, 5.855, 0.727], [7.112, 2.323, 10.716], [8.59, 3.362, 7.832], [9.06, 5.996, 6.554], [8.625, 9.024, 5.346], [4.861, 6.922, 8.131], [5.621, 8.924, 6.022], [4.04, 2.783, 1.435], [3.533, 9.487, 8.535], [8.985, 0.118, 7.304], [3.213, 3.781, 4.173], [1.673, 1.543, 4.365], [4.553, 3.399, 9.84], [8.934, 10.5, 2.604], [9.624, 3.502, 10.186], [0.687, 3.854, 2.99], [1.687, 7.341, 3.178], [3.956, 5.082, 6.42], [6.316, 5.969, 5.564], [1.694, 3.782, 0.157], [6.319, 3.228, 5.503], [0.827, 2.954, 6.544], [0.874, 1.918, 9.14], [8.764, 10.722, 10.372], [3.79, 0.216, 5.884], [10.704, 8.351, 7.117], [3.101, 5.593, 1.933], [0.103, 5.398, 8.52], [8.398, 6.015, 9.727], [1.982, 0.901, 1.912], [7.871, 8.123, 7.974], [3.321, 8.813, 0.68], [6.255, 0.078, 1.005], [3.714, 5.922, 10.339], [2.456, 4.427, 8.488], [5.888, 8.402, 10.023], [5.653, 4.59, 2.806], [5.277, 7.229, 1.586]], "Sn": [[10.669, 3.732, 1.139], [8.143, 0.999, 1.102], [7.661, 3.981, 9.727], [5.152, 10.277, 4.467], [10.523, 3.286, 8.322], [9.579, 7.035, 8.216], [6.25, 8.9, 1.124], [3.996, 7.851, 9.734], [9.295, 6.634, 0.777], [7.366, 9.784, 6.947], [10.182, 10.273, 5.911], [7.783, 1.972, 4.6], [4.626, 4.665, 0.946], [4.428, 0.301, 7.774], [0.122, 0.402, 2.847], [8.418, 8.731, 3.38], [2.696, 2.627, 9.529], [1.643, 5.633, 9.939], [2.172, 10.424, 0.334], [1.931, 5.348, 3.535], [3.198, 2.036, 3.085], [4.566, 7.166, 6.16], [1.686, 8.968, 7.822], [3.588, 7.58, 2.49], [7.615, 4.602, 6.443], [5.017, 4.626, 4.666]], "Zn": [[4.541, 4.791, 8.35], [5.248, 1.649, 0.274], [9.973, 6.325, 4.903], [1.962, 8.706, 4.602], [7.333, 4.109, 2.123], [2.006, 4.707, 6.621], [10.735, 3.118, 4.755], [6.713, 6.921, 8.967]]}}, "run_times": ["r²SCAN response to a field in our DFT code, 4 runs (99 to 101 atoms): 29 to 33 s each on one H100."]}